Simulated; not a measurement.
{"formula": "Rh3Te2", "space_group": "Cmcm", "property": "relaxed structure and formation energy", "method": {"name": "r²SCAN", "program": "our DFT code", "known_error": "On compounds other than oxides and halides in our tests, it missed measured formation enthalpies by 0.06 eV per atom and volumes by 1.6% on average. Its competing phases and elements may have used any of our builds. Put on one zero, their energies agreed within 0.13 meV per atom in nine of ten, but about one magnetic run in fifty ended in another state."}, "notes": ["A learned potential took the relaxation's first steps, and DFT finished it. No distortion of lower symmetry was looked for, except any that an order of spins or orbitals brings, so the crystal may be unstable against one.", "The values with spin–orbit coupling rest on a further run, with no atom moved. All the others leave it out. In our tests on six compounds, our DFT code and VASP differed by 0.01 eV per atom on average in the coupling's effect on the formation energy.", "The hull is built from a list of measured and predicted phases of these elements, in the same method. Most of those were relaxed by a learned potential and then loosely by DFT, which in a few left the potential's cell as it was.", "In our tests the cohesive energies of 22 transition metals missed by 0.4 eV per atom on average, and a compound carries its elements' errors in proportion.", "The states at the Fermi level are averaged over about 0.1 eV.", "A label such as Rh1 counts that element's sites, in the structure's order.", "The formation energy is relative to fcc Rh and trigonal Te.", "A real form can lie above another if it is made at high pressure or temperature. DFT can also misrank two forms, as r²SCAN puts rutile above anatase, and hcp Co above bcc."], "caution": "Some of these results are doubtful; see the notes after them.", "values": {"formation_energy_eV_per_atom": -0.281, "energy_above_hull_meV_per_atom": 36, "cohesive_energy_eV_per_atom": 4.45, "band_gap_eV": 0.0, "states_at_fermi_level_per_eV_per_atom": 0.62, "unenhanced_sommerfeld_coefficient_mJ_per_K2_per_mol_of_atoms": 1.47, "density_g_per_cm3": 10.39, "volume_Å3_per_atom": 18.03, "magnetic_order": "none", "formation_energy_with_spin_orbit_eV_per_atom": -0.266, "band_gap_with_spin_orbit_eV": 0.0, "states_at_fermi_level_with_spin_orbit_per_eV_per_atom": 0.63, "dimensions_of_bonding": 3, "is_polar": false, "nearest_neighbours_Å": {"Rh–Te": 2.63}, "neighbours": {"Rh1": "5 Te (1 at 2.63 and 4 at 2.72 Å) and 4 Rh (2 at 2.87 and 2 at 2.88 Å)", "Rh2": "5 Te (1 at 2.63, 2 at 2.64 and 2 at 2.78 Å) and 5 Rh at 2.87 to 3.05 Å", "Te1": "8 Rh (4 at 2.72 and 4 at 2.78 Å)", "Te2": "7 Rh (3 at 2.63 and 4 at 2.64 Å)"}, "lowest_mixture_of_other_formulas": [{"formula": "RhTe", "space_group": "P2_1/c", "share_of_atoms": 0.8, "formation_energy_eV_per_atom": -0.397, "structure_is_by_analogy": true}, {"formula": "Rh", "share_of_atoms": 0.2}], "energy_above_that_mixture_meV_per_atom": 36}, "measured": ["Measured at an unlisted temperature: a = 3.697 Å, b = 12.446 Å and c = 7.694 Å (Zachariasen, Acta Crystallographica 20, 334, 1966; COD 2310516). The relaxed volume is 1.9% larger. In the measured cell, the relaxed fractional coordinates put every atom within 0.04 Å of its measured place.", "Measured: volume 17.70 Å³/atom (diffraction)."], "structure": {"cell": {"a": 3.705, "b": 12.541, "c": 7.763}, "sites": [["Rh", "4c", 0, 0.4635, 0.25], ["Rh", "8f", 0, 0.3391, 0.5599], ["Te", "4a", 0, 0, 0], ["Te", "4c", 0, 0.2535, 0.25]], "relaxed_in": "r²SCAN", "before_relaxation": {"source": "a measured one from the Crystallography Open Database", "space_group": "Cmcm", "cell": {"a": 3.697, "b": 12.446, "c": 7.694}, "sites": [["Rh", "4c", 0, 0.4663, 0.25], ["Rh", "8f", 0, 0.3398, 0.5608], ["Te", "4a", 0, 0, 0], ["Te", "4c", 0, 0.254, 0.25]]}}, "notes_on_the_results": {"notes": ["Through its 5 Te, Rh1 shares faces with 2 Rh, edges with 6 Rh, and corners with 16 Rh (Rh–Te–Rh 116 to 180°). Through its 5 Te, Rh2 shares a face with 1 Rh, edges with 7 Rh, and corners with 15 Rh (Rh–Te–Rh 116 to 180°).", "Another structure of this formula, one from Alexandria in space group P2_1/m, lies 26 meV per atom below the crystal. That structure has a formation energy of −0.307 eV per atom and 20.0 Å³ per atom, and is listed with 10 atoms in its primitive cell. On its own mesh of k-points, that structure's gap is zero in r²SCAN.", "The relaxed crystal is itself among the listed phases, one from the Materials Project, and the Materials Project or the COD lists a sample in its space group.", "No lower state came from starting with parallel or opposed spins. The first, coarse run had moments, which died in the relaxation."]}, "run_times": {"relaxation_and_ground_state": ["Our DFT code, r²SCAN single point, 9 runs (10 atoms): from 15 s (240 k-points, light settings) to 44 s (240 k-points, spin-polarised, light settings) on 4 vCPUs (Intel Xeon), summing to 4.3 min.", "Our DFT code, r²SCAN single point, 3 runs (spin-polarised, light settings): from 12 s (20 atoms, 120 k-points) to 22 s (10 atoms, 240 k-points) on 16 vCPUs (AMD EPYC), summing to 49 s.", "Our DFT code, r²SCAN relaxation, 2 runs (10 atoms, 240 k-points, spin-polarised, 5 steps): 15 to 22 s each on 16 vCPUs (AMD EPYC).", "Our DFT code, r²SCAN single point with band energies (10 atoms, 288 k-points, bands at 204 k-points): 15 s on 16 vCPUs (AMD EPYC).", "Our DFT code, r²SCAN single point with density of states (10 atoms, 108 k-points, 864-point k-mesh for the density of states): 10 s on 16 vCPUs (AMD EPYC).", "Our DFT code, r²SCAN+SOC single point with density of states (10 atoms, 108 k-points, 864-point k-mesh for the density of states): 26 s on 16 vCPUs (AMD EPYC).", "Together these used 54 vCPU-minutes."]}}